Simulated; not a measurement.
{"formula": "La4BiSb2Se", "space_group": "P2/m", "property": "Mössbauer parameters", "of": {"nucleus": "121Sb"}, "method": {"name": "r²SCAN+rVV10", "program": "dft", "known_error": "In our tests its isomer shifts missed 16 measured ones by 0.5 mm/s on average, and its quadrupole couplings missed 83 measured ones of various elements, three of them Sb's, by 10% in the median."}, "notes": ["The parameters are for atoms at rest. Velocities are for the γ ray of 37.13 keV. The coupling is eQVzz, for the ground level's tabulated quadrupole moment Q of −543 mb (Stone, IAEA, INDC(NDS)-0833, 2021). A site's number counts its element's sites in the structure's order.", "The isomer shift is against InSb, from the density at the nucleus by a straight line that is fitted to the measured shifts of 16 sites. In our tests that line put InSb itself at +0.47 mm/s, and not at zero. How well it ranks similar crystals hasn't been tested.", "Spin–orbit coupling is left out, which can move the gradients at and beside Bi and Sb. In our tests it moved some heavy elements' by next to nothing, and Bi's in Bi₂Se₃ by over half."], "values": {"sites": {"Sb1": {"isomer_shift_mm_per_s": 1.18, "quadrupole_coupling_mm_per_s": -0.47, "Vzz_1e21_V_per_m2": 1.07, "asymmetry": 0.08, "Vzz_axis": "at 45° to its shortest bond (to La)"}, "Sb2": {"isomer_shift_mm_per_s": 1.1, "quadrupole_coupling_mm_per_s": -0.68, "Vzz_1e21_V_per_m2": 1.54, "asymmetry": 0.71, "Vzz_axis": "along a"}}, "mean_isomer_shift_mm_per_s": 1.14}, "structure": {"cell": {"a": 7.896, "b": 4.566, "c": 7.893, "beta": 109.47}, "sites": [["La", "2m", 0.2479, 0, 0.7449], ["La", "2n", 0.2507, 0.5, 0.2556], ["Bi", "1a", 0, 0, 0], ["Sb", "1e", 0.5, 0.5, 0], ["Sb", "1g", 0.5, 0, 0.5], ["Se", "1f", 0, 0.5, 0.5]], "relaxed_in": "r²SCAN+rVV10", "starting_structure": "a calculated one from the Alexandria database"}, "ground_state": {"method": "r²SCAN+rVV10", "program": "dft", "energy_above_hull_meV_per_atom": 10, "magnetic_order": "none"}, "notes_on_the_results": {"notes": ["By Löwdin's projections, Sb1's valence shell holds 1.54 s and 3.90 p electrons, of which the p orbital along the axis of Vzz holds 1.30 electrons, and the two across it 1.30 each on average; Sb2's valence shell holds 1.52 s and 3.89 p electrons, of which the p orbital along the axis of Vzz holds 1.30 electrons, and the two across it 1.30 each on average. These counts move charge from anions to cations, so they compare only between sites with like neighbours, and to about 0.03 electron. In our tests an imbalance of under 0.2 electron followed the gradient poorly. In a few test crystals an s electron was worth about −19 mm/s of shift, and a p electron +1."]}, "run_times": {"this_property": ["r²SCAN+rVV10 single point with electric field gradients, 2 runs (8 atoms): 24 s (686 k-points) and 49 s (1,458 k-points) on 16 vCPUs (AMD EPYC).", "r²SCAN+rVV10 single point (8 atoms, 336 k-points): 21 s on 16 vCPUs (AMD EPYC).", "Together these used 25 vCPU-minutes."]}}